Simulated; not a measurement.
{"formula": "GdInI6", "space_group": "C2", "property": "one free layer's structure and bands, and the energy to peel it off the crystal", "method": {"name": "r²SCAN+rVV10, with HSE06 for the gap that is marked so", "program": "dft", "known_error": "Layers with moments or a Hubbard U are all but untested against measurement, and in our tests of r²SCAN+rVV10 on others its exfoliation energies lay within the wide scatter of measurements for three crystals and 35% under the one measurement for a fourth, the gaps of 11 monolayers were on average a fifth narrower than tunnelling spectra give on a substrate (which itself narrows them), and the ionisation energies of three dichalcogenides were within 0.15 eV of the usual values on a substrate, so that with the narrow gaps their affinities came out 0.4 to 0.6 eV too large, while wide-gap BN's ionisation energy was 1.5 eV too small. Those tests were all without HSE06."}, "notes": ["The layer's other figures leave out spin–orbit coupling.", "The free layer keeps the order of spins that it has within the crystal, and no other was tried.", "The shortest contact between the crystal's layers is I–I.", "The layer was relaxed with about 14 Å of vacuum between its images, keeping its symmetry, and wasn't tested for distortions or unstable vibrations. Its cell is converged to about 0.3% by its stress, with any steps made between relaxations in fixed cells.", "The space group and the ground state are the bulk crystal's, as are the sizes of the errors in the later notes, though their warnings about the method hold for the layer too.", "The remaining notes are on the crystal's structure and ground state.", "The gap of a halide in r²SCAN+rVV10 is typically 25 to 35% too narrow, by our tests.", "With spin–orbit coupling a gap in r²SCAN+rVV10 is usually too narrow, so it needn't be nearer the real one than the gap without.", "r²SCAN+rVV10 can choose the wrong magnetic order, or give one to a crystal that really has none."], "caution": "Some of these results are doubtful; see the notes after them.", "structure": {"free_layer": {"layer_group_in_its_standard_setting": "p312", "cell": {"a": 7.432, "b": 7.432, "gamma": 120.0}, "columns": ["element", "x", "y", "height_Å", "moment_within_its_sphere_μB"], "atoms": [["Gd", 0.0, 0.0, 0.0, 7.01], ["In", 0.6667, 0.3333, 0.0, 0.0], ["I", 0.3457, 0.0165, -1.735, -0.01], ["I", 0.6708, 0.6543, -1.735, -0.01], ["I", 0.9835, 0.3292, -1.735, -0.01], ["I", 0.3457, 0.3292, 1.735, -0.01], ["I", 0.6708, 0.0165, 1.735, -0.01], ["I", 0.9835, 0.6543, 1.735, -0.01]], "relaxed_in": "r²SCAN+rVV10"}, "bulk_crystal": {"cell": {"a": 7.409, "b": 12.842, "c": 7.354, "beta": 109.27}, "sites": [["Gd", "2a", 0, 0, 0], ["In", "2a", 0, 0.6673, 0], ["I", "4c", 0.2396, 0.8282, 0.2528], ["I", "4c", 0.2396, 0.6671, 0.7536], ["I", "4c", 0.2433, 0.5077, 0.2501]], "relaxed_in": "r²SCAN+rVV10", "starting_structure": "a calculated one from the Open Quantum Materials Database"}}, "values": {"exfoliation_energy_meV_per_Å2": 11.5, "exfoliation_energy_meV_per_atom": 68, "exfoliation_energy_from_a_better_stacking_meV_per_Å2": 11.7, "layer_band_gap_eV": 2.09, "layer_gap_is_direct": null, "layer_least_direct_gap_within_one_spin_eV": 2.11, "layer_least_direct_gap_at": "Γ", "layer_band_gap_hse06_eV": 2.63, "layer_band_gap_with_spin_orbit_eV": 1.74, "layer_ionisation_energy_eV": 6.72, "layer_electron_affinity_eV": 4.63, "layer_magnetic_order": "ferromagnetic", "layer_net_moment_μB_per_formula_unit": 7.0, "layer_thickness_between_outermost_nuclei_Å": 3.47, "layer_strain_when_freed_percent": {"least": 0.2, "greatest": 0.3}, "layer_spacing_in_the_crystal_Å": 6.94, "shortest_contact_between_layers_Å": 4.22}, "ground_state": {"method": "r²SCAN+rVV10", "program": "dft", "energy_above_hull_meV_per_atom": 16, "magnetic_order": "ferromagnetic", "kind_of_order_is_decided_in_this_method": false}, "notes_on_the_results": {"notes": ["By an estimate from runs of rigid layers, the crystal would gain 0.2 meV/Å² by sliding its layers to another stacking.", "The layer's gap comes out indirect, with its valence top at Γ and its conduction bottom at K, but by under 0.1 eV, too little for the method to settle.", "In HSE06, by the DFT code, at the same positions and without spin–orbit coupling, the layer's gap is 2.63 eV. The crystal's gap in HSE06 is 2.35 eV.", "In the DFT code's r²SCAN+rVV10, the layer's gap is 1.74 eV with spin–orbit coupling and 2.09 eV without. The run with the coupling was started with the spins along the layer's normal.", "The remaining notes are on the crystal's structure and ground state.", "The magnetic order is undecided, since the lowest states are too close to rank with confidence. The spins lie 7.4 Å or more apart and hardly couple, so they would be paramagnetic at all but the lowest temperatures.", "The gap depends on the order: in r²SCAN+rVV10 and on the same k-points, another state, with opposed spins and no net moment, has a gap that is 0.06 eV wider."]}, "run_times": {"this_property": ["r²SCAN+rVV10 single point, 9 runs (8 atoms, spin-polarised): from 19 s to 74 s (both of those: 36 k-points) on 4 vCPUs (Intel Xeon), summing to 7.2 min.", "r²SCAN+rVV10 relaxation in a fixed cell, 4 runs (8 atoms, 9 k-points, spin-polarised, cell with vacuum): from 15 s to 28 s (both of those: 4 steps) on 16 vCPUs (Intel Xeon), summing to 85 s.", "r²SCAN+rVV10 single point with band energies, 5 runs (8 atoms, spin-polarised, cell with vacuum): from 14 s (9 k-points, bands at 14 k-points) to 32 s (9 k-points, bands at 31 k-points) on 16 vCPUs, summing to 2.0 min.", "HSE06 single point with band energies (8 atoms, 12 k-points, bands at 4 k-points, spin-polarised, cell with vacuum): 1.8 min on 32 vCPUs (Intel Xeon).", "HSE06 single point with band energies (8 atoms, 3×3×3 k-mesh, bands at 3 k-points, spin-polarised): 63 s on 16 vCPUs (Intel Xeon).", "r²SCAN+rVV10+SOC single point with band energies, 2 runs (8 atoms, 12 k-points, cell with vacuum): 43 s (with a search for the band edges over many further k-points) and 46 s (bands at 11 k-points) on 16 vCPUs (Intel Xeon).", "Together these used 3.0 vCPU-hours."]}}